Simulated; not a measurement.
{"material": "amorphous Zr₆₅N₃₅", "nominal_atomic_percent": {"N": 35.0, "Zr": 65.0}, "how_its_cells_were_made": "The learned potential PET-MAD-S 1.6 cooled 6 melts of about 99 atoms (starting temperature 3600 to 3900 K) at 250 to 760 K/ps, with its pressure corrected to DFT's, to 45% of their starting temperature, and then to 300 K in a few ps. VASP, in r²SCAN at one k-point, without spin, then relaxed each glass's atoms and volume at 0 K. Springs keep nitrogen atoms from pairing while a cell is hot, so a real melt might lose that nitrogen as gas. So fast a quench leaves more disorder than a real glass has, and the composition may really crystallise or unmix.", "cell": "Number 5 of 5. One cell's values scatter about the glass's.", "atoms_in_the_cell": {"N": 34, "Zr": 64}, "structure": {"method": "A learned potential's quench, relaxed in r²SCAN by VASP.", "cubic_cell_side_angstrom": 11.761, "positions_angstrom": {"N": [[4.75, 8.15, 5.35], [9.3, 3.53, 6.27], [2.82, 2.01, 7.0], [9.71, 11.08, 6.9], [0.41, 0.61, 7.06], [9.87, 8.47, 2.02], [6.68, 9.81, 4.38], [2.09, 1.01, 0.8], [10.28, 11.08, 10.84], [0.31, 6.36, 8.0], [8.46, 6.96, 3.92], [6.91, 1.55, 9.34], [0.9, 9.41, 3.84], [6.11, 5.3, 0.22], [5.38, 9.61, 10.94], [4.81, 10.94, 2.08], [7.2, 7.21, 10.21], [9.53, 1.11, 1.16], [1.54, 8.98, 0.82], [11.48, 8.53, 6.23], [11.57, 4.29, 2.41], [0.82, 4.27, 5.44], [9.4, 5.05, 9.03], [8.06, 0.81, 3.82], [3.02, 7.25, 9.18], [2.31, 6.66, 4.46], [8.45, 3.24, 10.93], [6.58, 4.55, 4.56], [10.43, 5.43, 0.02], [2.84, 5.15, 11.11], [5.67, 3.01, 1.68], [4.07, 4.86, 8.06], [4.34, 1.74, 10.8], [3.22, 9.41, 7.29]], "Zr": [[5.53, 0.05, 10.11], [4.46, 6.27, 4.24], [0.61, 6.52, 5.81], [10.98, 4.5, 7.39], [8.54, 10.82, 5.01], [7.83, 8.47, 2.54], [7.94, 6.42, 8.3], [4.2, 7.17, 7.29], [4.96, 5.62, 9.94], [9.63, 8.95, 7.28], [8.62, 0.97, 10.76], [11.3, 7.77, 0.7], [1.15, 2.39, 2.2], [10.75, 3.69, 4.38], [7.06, 7.97, 5.45], [5.8, 4.65, 6.64], [2.51, 0.23, 10.48], [3.82, 9.26, 9.43], [11.56, 0.95, 0.03], [4.85, 3.27, 3.77], [0.45, 9.83, 10.83], [8.03, 3.28, 8.36], [5.98, 11.73, 3.7], [8.27, 5.48, 11.19], [10.09, 6.04, 2.57], [7.04, 5.01, 2.44], [2.41, 7.31, 11.29], [10.9, 6.56, 9.76], [1.99, 5.32, 8.99], [4.9, 9.03, 3.18], [11.72, 10.7, 5.66], [9.78, 10.54, 1.21], [1.11, 2.22, 8.48], [4.14, 4.89, 1.2], [1.87, 7.82, 2.61], [7.7, 0.12, 7.81], [10.57, 3.46, 10.16], [9.9, 3.33, 1.23], [6.23, 3.07, 11.26], [5.23, 10.1, 6.46], [10.87, 11.5, 8.79], [1.04, 10.82, 2.22], [3.57, 9.92, 0.59], [2.62, 3.01, 11.17], [4.22, 2.68, 8.7], [4.28, 1.19, 1.26], [0.75, 5.01, 0.46], [1.73, 4.83, 3.48], [5.95, 7.59, 0.21], [10.17, 1.55, 6.63], [8.57, 5.43, 5.38], [4.69, 1.44, 6.04], [2.42, 11.47, 7.44], [6.56, 10.58, 0.73], [1.2, 8.41, 7.99], [7.71, 2.46, 5.06], [2.6, 8.9, 5.23], [9.08, 9.16, 10.44], [10.3, 0.87, 3.24], [10.55, 8.53, 4.11], [2.84, 4.14, 6.38], [6.62, 8.99, 9.1], [1.2, 1.91, 5.33], [7.53, 1.71, 1.92]]}}, "density": {"method": "The volume that VASP's r²SCAN gave after the learned potential's quench.", "known_error": "Against 31 measured amorphous metals it was 3% high on average, and its root-mean-square error in a change was 9%.", "g_per_cm3": 6.45}, "resistivity": {"method": "Calculated by the Kubo–Greenwood formula, in r²SCAN without spin, by our plane-wave PAW DFT code, at 500 eV on a shifted 3×3×3 mesh. The formula's delta function is broadened to a half-width of 0.1 eV at 1/e of its height. The conductivity is averaged over the axes. The structure is VASP's relaxed one, with no thermal motion, so the temperature enters only by the Fermi function. Spin–orbit coupling, localisation beyond the cell, and a real sample's impurities, voids and surfaces are left out.", "known_error": "It narrowly missed our bar on 93 measured amorphous metals with under 40% of Mn, Fe and Co. It was about 10% low on average, and the root-mean-square error of the logarithm was 26% (32% among films), against 53% for one constant. By a split made afterwards, the 71 that are based on transition metals give 21% against 28%, with 83% of clearly different pairs in the right order, where our bar is 85%. All ten that measure over 300 µΩ cm came out at 0.4 to 0.7 of that. Only one of the 93 held nitrogen, and none was a boride or phosphide of an early transition metal.", "cautions": ["Some of these results are doubtful; see the notes after them."], "at_300_k_microohm_cm": 253.0, "at_other_broadenings_microohm_cm": {"0.05 eV": 284.0, "0.2 eV": 238.0, "0.4 eV": 229.0}, "notes_on_the_results": {"cautions": ["In this cell, Bragg reflections are stronger than in most of our glasses, and such partial order can lower the resistivity.", "In this cell, the program found no broadening at which the conductivity is level at 300 K.", "The ten checked alloys that were calculated at over 200 µΩ cm came out at 0.5 to 1.4 of their measured values, and mostly too low."]}}, "density_of_states": {"method": "Our sums over the same levels, in r²SCAN without spin, by our plane-wave PAW DFT code, each broadened by exp(−x²/s²) with s = 0.15 eV, and counting both spins.", "known_error": "It wasn't checked against measurements. A measured Sommerfeld coefficient is larger than the bare one, by the electrons' coupling to vibrations and spins.", "at_the_fermi_level_per_ev_and_atom": 0.56}, "run_times": ["r²SCAN ground state and Kubo–Greenwood sums in our DFT code (98 atoms): 184 s on 16 vCPUs (AMD EPYC)."]}